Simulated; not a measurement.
{"material": "PtZn on AlGaAs₂(001)", "family": "metallic compounds on III–V and II–VI semiconductors", "design": {"semiconductor": "AlGaAs2", "face": "(001)", "contact": "PtZn"}, "name": "PtZn on AlGaAs₂(001)", "semiconductor": "AlGaAs2", "semiconductor_face": "(001)", "contact": "PtZn", "contact_structure": "relaxed from COD 1522602", "contact_space_group": "P4/mmm", "spin": "none, so any magnetic order is left out", "terminating_element": null, "segregated_element": null, "method": "Periodic cells of alternating semiconductor and contact, each with two interfaces and its own orientation of the contact, which takes the strain. The learned potential PET-MAD chose each cell's endings and arrangement. Our DFT code then relaxed all but the semiconductor's middle in r²SCAN (PAW, 480 eV). A barrier joins r²SCAN's Fermi level to the bulk's HSE06 band edges through the electrostatic potential in that middle, with spin–orbit coupling in the valence edge. It and the interface energy are means of the cell's two interfaces. The interface energy is against the bulk semiconductor and the strained contact, whose strain energy is the learned potential's, at the chemical potentials given, and against the pure element for any added atoms. A relaxation has settled once its forces are under 0.12 eV/Å and the next step promises under 0.03 eV, or once they are under 0.35 eV/Å and two steps have gained under 0.03 eV.", "check_against_measurements": {"summary": "This method failed its comparison with measurements on such contacts. Against 47 published barriers of cleanly laid contacts on III–V crystals, nearly all pure metals and two on an antimony-covered face, it was 0.30 eV off (root mean square), and 0.19 eV too low on average. The difference between two contacts on one crystal was 0.22 eV off, which is worse than the 0.17 eV of predicting none, though the difference between two semiconductors under one metal did beat that. These compounds, the ordered alloys and interface energies are unchecked. So these values are this method's, and aren't known to be a real contact's.", "properties": {}}, "notes": ["arsenic's chemical potential is against its layers as r²SCAN relaxed them, which lie much further apart than in grey arsenic", "every interface is clean and at 0 K; the search lets the outer 3 to 4 Å of each crystal mix, which for a reactive metal can take up most or all of the contact, as that may be only 11 Å thick", "the search is short and can miss the lowest arrangement, and the barriers have no image lowering or band bending", "the k-mesh is shifted to leave out the zone's centre, so states at a band's very edge aren't sampled; a negative barrier means that the Fermi level lies in the band, and its size is rough", "VASP supplied the band edges' small steps from the k-mesh to the true extrema, and the spin–orbit shift", "AlGaAs₂ is an ordered crystal, which stands for the alloy with equal parts", "a parent compound's calculated gap is 0.2 to 0.4 eV too narrow, so this crystal's is probably narrower than the real alloy's"], "electron_barrier_eV": 0.87, "hole_barrier_eV": 0.86, "hse06_band_gap_eV": 1.74, "interface_energy_J_per_m2": 0.57, "values_are": "means over the cells", "cells_without_a_result": 0, "barrier_standard_error_eV": 0.13, "barrier_standard_error_is": "from the difference between a cell's two interfaces", "chemical_potentials_against_the_elements_eV": {"Al": -0.71, "Ga": -0.71, "As": -0.36, "Pt": -0.63, "Zn": -0.63}, "cells": [{"contact_face": "(001)", "contact_strains_percent": [-0.6, -0.6], "area_angstrom2": 64.5, "formula": "Al22As32Ga16Pt40Zn32", "electron_barrier_eV": 0.91, "hole_barrier_eV": 0.83, "interface_energy_J_per_m2": 0.32, "rough_electron_barriers_at_the_semiconductors_upper_and_lower_faces_from_the_field_in_its_middle_eV": [0.57, 1.24], "k_mesh": [4, 4, 1], "largest_force_eV_per_angstrom": 0.03, "relaxation_settled": true, "thickest_mixed_layer_angstrom": 0.0, "contact_atoms": 72, "contact_atoms_over_3.6_angstrom_from_the_semiconductors": 46, "structure_from_the_learned_potential": {"lattice_angstrom": [[8.029, 0.0, 0.0], [0.0, 8.029, 0.0], [4.018, -0.023, 40.361]], "species": ["Zn", "Zn", "Zn", "Zn", "Zn", "Zn", "Zn", "Zn", "Pt", "Pt", "Pt", "Pt", "Pt", "Pt", "Pt", "Pt", "Al", "Al", "Al", "Al", "As", "As", "As", "As", "Ga", "Ga", "Ga", "Ga", "As", "As", "As", "As", "Al", "Al", "Al", "Al", "As", "As", "As", "As", "Ga", "Ga", "Ga", "Ga", "As", "As", "As", "As", "Al", "Al", "Al", "Al", "As", "As", "As", "As", "Ga", "Ga", "Ga", "Ga", "As", "As", "As", "As", "Al", "Al", "Al", "Al", "As", "As", "As", "As", "Ga", "Ga", "Ga", "Ga", "As", "As", "As", "As", "Al", "Al", "Al", "Al", "Al", "Al", "Pt", "Pt", "Pt", "Pt", "Pt", "Pt", "Pt", "Pt", "Zn", "Zn", "Zn", "Zn", "Zn", "Zn", "Zn", "Zn", "Pt", "Pt", "Pt", "Pt", "Pt", "Pt", "Pt", "Pt", "Zn", "Zn", "Zn", "Zn", "Zn", "Zn", "Zn", "Zn", "Pt", "Pt", "Pt", "Pt", "Pt", "Pt", "Pt", "Pt", "Zn", "Zn", "Zn", "Zn", "Zn", "Zn", "Zn", "Zn", "Pt", "Pt", "Pt", "Pt", "Pt", "Pt", "Pt", "Pt"], "cartesian_positions_angstrom": [[2.005, 6.034, -13.377], [2.006, 2.019, -13.377], [6.02, 6.034, -13.377], [6.019, 2.019, -13.377], [8.028, 0.013, -13.313], [8.028, 4.028, -13.313], [4.013, 0.013, -13.312], [4.013, 4.027, -13.312], [8.029, 2.02, -11.599], [2.008, 0.011, -11.602], [6.022, 4.026, -11.602], [6.022, 0.011, -11.602], [8.029, 6.034, -11.598], [2.008, 4.026, -11.602], [4.014, 6.034, -11.597], [4.014, 2.02, -11.596], [2.006, 6.033, -10.024], [6.022, 2.018, -10.024], [2.006, 2.018, -10.024], [6.021, 6.033, -10.024], [4.014, 2.009, -8.524], [4.014, 6.024, -8.524], [8.029, 6.024, -8.523], [8.029, 2.009, -8.523], [8.031, 4.017, -7.097], [4.016, 4.017, -7.098], [0.001, 8.031, -7.097], [4.016, 0.002, -7.097], [6.024, 0.0, -5.668], [6.024, 4.015, -5.668], [2.009, 0.0, -5.668], [2.009, 4.015, -5.668], [6.022, 6.022, -4.256], [6.022, 2.007, -4.256], [2.007, 6.022, -4.256], [2.007, 2.007, -4.256], [0.0, 6.022, -2.844], [0.0, 2.007, -2.844], [4.015, 6.022, -2.844], [4.015, 2.007, -2.844], [0.0, 0.0, -1.422], [0.0, 4.015, -1.422], [4.015, 0.0, -1.422], [4.015, 4.015, -1.422], [6.022, 0.0, 0.0], [6.022, 4.015, 0.0], [2.007, 0.0, 0.0], [2.007, 4.015, 0.0], [6.022, 6.022, 1.411], [6.022, 2.007, 1.411], [2.007, 6.022, 1.411], [2.007, 2.007, 1.411], [0.0, 6.022, 2.822], [0.0, 2.007, 2.822], [4.015, 6.022, 2.822], [4.015, 2.007, 2.822], [0.0, 0.0, 4.245], [0.0, 4.015, 4.245], [4.015, 0.0, 4.245], [4.015, 4.015, 4.245], [6.021, -0.004, 5.683], [6.021, 4.011, 5.683], [2.009, -0.004, 5.684], [2.009, 4.011, 5.684], [1.995, 2.004, 7.079], [6.029, 2.004, 7.078], [6.029, 6.018, 7.078], [1.995, 6.018, 7.08], [4.013, 6.015, 8.509], [4.012, 2.0, 8.509], [8.027, 2.001, 8.512], [8.025, 6.016, 8.513], [4.011, 4.006, 9.903], [4.011, 8.021, 9.903], [8.028, 4.008, 9.911], [8.028, 8.022, 9.911], [6.008, 4.0, 11.412], [6.008, 8.014, 11.412], [2.015, 3.997, 11.416], [2.015, 8.012, 11.416], [5.826, 1.993, 13.077], [5.826, 6.008, 13.077], [2.196, 6.007, 13.079], [2.196, 1.992, 13.079], [8.026, 8.013, 13.132], [8.026, 3.998, 13.132], [8.025, 1.991, 14.486], [8.025, 6.006, 14.486], [4.009, 6.005, 14.754], [4.009, 1.99, 14.754], [6.001, 8.013, 14.812], [6.001, 3.998, 14.812], [2.02, 8.013, 14.815], [2.02, 3.999, 14.815], [8.025, 8.016, 16.528], [8.025, 4.001, 16.528], [4.011, 8.015, 16.543], [4.011, 4.0, 16.543], [6.046, 1.994, 16.556], [6.046, 6.008, 16.556], [1.975, 6.008, 16.557], [1.975, 1.993, 16.557], [2.002, 8.015, 18.283], [8.027, 6.008, 18.269], [2.002, 4.0, 18.283], [8.027, 1.993, 18.269], [6.024, 8.015, 18.282], [4.013, 6.007, 18.265], [6.024, 4.0, 18.282], [4.013, 1.992, 18.265], [4.013, 8.016, 20.024], [2.009, 6.009, 20.029], [4.013, 4.002, 20.024], [2.008, 1.994, 20.029], [8.027, 8.016, 20.031], [6.017, 6.009, 20.029], [8.027, 4.002, 20.031], [6.017, 1.994, 20.029], [2.008, 8.016, 21.774], [8.029, 6.008, 21.769], [2.008, 4.001, 21.774], [8.029, 1.994, 21.769], [6.021, 8.016, 21.774], [4.014, 6.008, 21.769], [6.021, 4.001, 21.774], [4.014, 1.994, 21.769], [4.015, 8.018, 23.525], [2.007, 6.01, 23.519], [4.015, 4.003, 23.525], [2.007, 1.995, 23.519], [8.029, 8.018, 23.524], [6.022, 6.01, 23.519], [8.029, 4.003, 23.524], [6.022, 1.995, 23.519], [2.009, 8.017, 25.267], [8.031, 6.009, 25.259], [2.009, 4.002, 25.267], [8.031, 1.995, 25.259], [6.024, 8.017, 25.267], [4.016, 6.009, 25.26], [6.024, 4.002, 25.267], [4.016, 1.995, 25.26]]}, "structure_relaxed_in_r2scan": {"lattice_angstrom": [[8.029, 0.0, 0.0], [0.0, 8.029, 0.0], [4.016, -0.022, 40.356]], "species": ["Zn", "Zn", "Zn", "Zn", "Zn", "Zn", "Zn", "Zn", "Pt", "Pt", "Pt", "Pt", "Pt", "Pt", "Pt", "Pt", "Al", "Al", "Al", "Al", "As", "As", "As", "As", "Ga", "Ga", "Ga", "Ga", "As", "As", "As", "As", "Al", "Al", "Al", "Al", "As", "As", "As", "As", "Ga", "Ga", "Ga", "Ga", "As", "As", "As", "As", "Al", "Al", "Al", "Al", "As", "As", "As", "As", "Ga", "Ga", "Ga", "Ga", "As", "As", "As", "As", "Al", "Al", "Al", "Al", "As", "As", "As", "As", "Ga", "Ga", "Ga", "Ga", "As", "As", "As", "As", "Al", "Al", "Al", "Al", "Al", "Al", "Pt", "Pt", "Pt", "Pt", "Pt", "Pt", "Pt", "Pt", "Zn", "Zn", "Zn", "Zn", "Zn", "Zn", "Zn", "Zn", "Pt", "Pt", "Pt", "Pt", "Pt", "Pt", "Pt", "Pt", "Zn", "Zn", "Zn", "Zn", "Zn", "Zn", "Zn", "Zn", "Pt", "Pt", "Pt", "Pt", "Pt", "Pt", "Pt", "Pt", "Zn", "Zn", "Zn", "Zn", "Zn", "Zn", "Zn", "Zn", "Pt", "Pt", "Pt", "Pt", "Pt", "Pt", "Pt", "Pt"], "cartesian_positions_angstrom": [[2.002, 6.031, -13.362], [2.002, 2.016, -13.362], [6.025, 6.031, -13.363], [6.025, 2.016, -13.363], [8.028, 0.009, -13.275], [8.028, 4.024, -13.275], [4.014, 0.009, -13.283], [4.014, 4.023, -13.283], [8.029, 2.016, -11.552], [2.01, 0.008, -11.577], [6.018, 4.023, -11.577], [6.018, 0.008, -11.577], [8.029, 6.03, -11.552], [2.01, 4.023, -11.577], [4.014, 6.03, -11.571], [4.014, 2.016, -11.571], [2.018, 6.03, -10.032], [6.011, 2.015, -10.032], [2.018, 2.015, -10.032], [6.011, 6.03, -10.032], [4.015, 2.01, -8.52], [4.015, 6.025, -8.52], [8.029, 6.025, -8.541], [8.029, 2.01, -8.541], [8.03, 4.017, -7.117], [4.015, 4.017, -7.104], [0.0, 8.031, -7.117], [4.015, 0.002, -7.104], [6.025, 0.0, -5.673], [6.025, 4.015, -5.673], [2.004, 0.0, -5.673], [2.004, 4.015, -5.673], [6.022, 6.022, -4.256], [6.022, 2.007, -4.256], [2.007, 6.022, -4.256], [2.007, 2.007, -4.256], [0.0, 6.022, -2.844], [0.0, 2.007, -2.844], [4.015, 6.022, -2.844], [4.015, 2.007, -2.844], [0.0, 0.0, -1.422], [0.0, 4.015, -1.422], [4.015, 0.0, -1.422], [4.015, 4.015, -1.422], [6.022, 0.0, 0.0], [6.022, 4.015, 0.0], [2.007, 0.0, 0.0], [2.007, 4.015, 0.0], [6.022, 6.022, 1.411], [6.022, 2.007, 1.411], [2.007, 6.022, 1.411], [2.007, 2.007, 1.411], [0.0, 6.022, 2.822], [0.0, 2.007, 2.822], [4.015, 6.022, 2.822], [4.015, 2.007, 2.822], [0.0, 0.0, 4.245], [0.0, 4.015, 4.245], [4.015, 0.0, 4.245], [4.015, 4.015, 4.245], [6.019, -0.003, 5.672], [6.019, 4.012, 5.672], [2.01, -0.003, 5.672], [2.01, 4.012, 5.672], [2.002, 2.004, 7.084], [6.025, 2.004, 7.084], [6.025, 6.018, 7.084], [2.002, 6.018, 7.084], [4.013, 6.015, 8.515], [4.013, 2.001, 8.515], [8.029, 2.002, 8.498], [8.028, 6.017, 8.498], [4.013, 4.007, 9.923], [4.013, 8.022, 9.923], [8.028, 4.009, 9.907], [8.028, 8.024, 9.907], [6.021, 4.005, 11.412], [6.021, 8.02, 11.412], [2.005, 4.004, 11.412], [2.005, 8.019, 11.412], [5.83, 1.995, 13.091], [5.83, 6.01, 13.091], [2.194, 6.009, 13.091], [2.194, 1.995, 13.091], [8.027, 8.016, 13.18], [8.027, 4.001, 13.18], [8.027, 1.994, 14.527], [8.027, 6.008, 14.527], [4.012, 6.008, 14.752], [4.012, 1.994, 14.752], [5.988, 8.015, 14.814], [5.988, 4.001, 14.814], [2.035, 8.015, 14.814], [2.035, 4.001, 14.814], [8.027, 8.016, 16.542], [8.027, 4.001, 16.542], [4.012, 8.016, 16.565], [4.012, 4.001, 16.565], [6.053, 1.994, 16.572], [6.053, 6.008, 16.572], [1.972, 6.008, 16.572], [1.972, 1.994, 16.572], [2.002, 8.016, 18.294], [8.027, 6.008, 18.264], [2.002, 4.001, 18.294], [8.027, 1.994, 18.264], [6.023, 8.016, 18.294], [4.013, 6.009, 18.248], [6.023, 4.001, 18.294], [4.013, 1.994, 18.248], [4.013, 8.016, 20.031], [2.008, 6.009, 20.028], [4.013, 4.001, 20.031], [2.008, 1.994, 20.028], [8.028, 8.016, 20.03], [6.018, 6.009, 20.028], [8.028, 4.001, 20.03], [6.018, 1.994, 20.028], [2.002, 8.016, 21.786], [8.028, 6.009, 21.771], [2.002, 4.001, 21.786], [8.028, 1.994, 21.771], [6.025, 8.016, 21.786], [4.014, 6.009, 21.763], [6.025, 4.001, 21.786], [4.014, 1.994, 21.763], [4.014, 8.016, 23.52], [2.008, 6.009, 23.511], [4.014, 4.002, 23.52], [2.008, 1.994, 23.511], [8.029, 8.016, 23.525], [6.02, 6.009, 23.511], [8.029, 4.002, 23.525], [6.02, 1.994, 23.511], [2.009, 8.016, 25.269], [8.029, 6.009, 25.267], [2.009, 4.001, 25.269], [8.029, 1.994, 25.267], [6.02, 8.016, 25.269], [4.014, 6.009, 25.264], [6.02, 4.001, 25.269], [4.014, 1.994, 25.264]]}}, {"contact_face": "(111)", "contact_strains_percent": [-0.0, -0.6], "area_angstrom2": 64.5, "formula": "Al20As32Ga16Pt32Zn28", "electron_barrier_eV": 0.84, "hole_barrier_eV": 0.9, "interface_energy_J_per_m2": 0.64, "rough_electron_barriers_at_the_semiconductors_upper_and_lower_faces_from_the_field_in_its_middle_eV": [0.99, 0.7], "k_mesh": [4, 4, 1], "largest_force_eV_per_angstrom": 0.027, "relaxation_settled": true, "thickest_mixed_layer_angstrom": 0.0, "contact_atoms": 60, "contact_atoms_over_3.6_angstrom_from_the_semiconductors": 36, "structure_from_the_learned_potential": {"lattice_angstrom": [[8.029, 0.0, 0.0], [0.0, 8.029, 0.0], [-2.796, -0.004, 36.943]], "species": ["Zn", "Zn", "Zn", "Zn", "Pt", "Pt", "Pt", "Pt", "Zn", "Zn", "Zn", "Zn", "Pt", "Pt", "Pt", "Pt", "Al", "Al", "Al", "Al", "As", "As", "As", "As", "Ga", "Ga", "Ga", "Ga", "As", "As", "As", "As", "Al", "Al", "Al", "Al", "As", "As", "As", "As", "Ga", "Ga", "Ga", "Ga", "As", "As", "As", "As", "Al", "Al", "Al", "Al", "As", "As", "As", "As", "Ga", "Ga", "Ga", "Ga", "As", "As", "As", "As", "Al", "Al", "Al", "Al", "As", "As", "As", "As", "Ga", "Ga", "Ga", "Ga", "As", "As", "As", "As", "Al", "Al", "Al", "Al", "Pt", "Pt", "Pt", "Pt", "Zn", "Zn", "Zn", "Zn", "Pt", "Pt", "Pt", "Pt", "Zn", "Zn", "Zn", "Zn", "Pt", "Pt", "Pt", "Pt", "Zn", "Zn", "Zn", "Zn", "Pt", "Pt", "Pt", "Pt", "Zn", "Zn", "Zn", "Zn", "Pt", "Pt", "Pt", "Pt", "Zn", "Zn", "Zn", "Zn", "Pt", "Pt", "Pt", "Pt"], "cartesian_positions_angstrom": [[7.728, 3.006, -13.549], [7.728, 7.02, -13.548], [3.713, 5.018, -13.549], [3.713, 1.004, -13.549], [2.198, 3.024, -12.626], [6.213, 4.995, -12.628], [6.213, 0.98, -12.627], [2.198, 7.038, -12.626], [0.726, 5.03, -11.806], [0.726, 1.014, -11.805], [4.74, 2.992, -11.808], [4.74, 7.008, -11.808], [7.237, 3.069, -10.852], [7.235, 7.083, -10.851], [3.227, 4.952, -10.851], [3.225, 0.938, -10.85], [2.015, 2.94, -10.064], [6.025, 5.082, -10.067], [6.028, 1.069, -10.065], [2.019, 6.953, -10.062], [4.143, 1.628, -8.58], [0.127, 6.401, -8.583], [0.126, 2.387, -8.582], [4.143, 5.642, -8.579], [3.999, 7.785, -7.101], [8.014, 4.261, -7.105], [3.998, 3.769, -7.101], [8.015, 0.246, -7.106], [6.012, 0.001, -5.686], [6.011, 4.016, -5.686], [1.996, -0.002, -5.686], [1.995, 4.013, -5.686], [6.022, 6.022, -4.256], [6.022, 2.007, -4.256], [2.007, 6.022, -4.256], [2.007, 2.007, -4.256], [0.0, 6.022, -2.844], [0.0, 2.007, -2.844], [4.015, 6.022, -2.844], [4.015, 2.007, -2.844], [0.0, 0.0, -1.422], [0.0, 4.015, -1.422], [4.015, 0.0, -1.422], [4.015, 4.015, -1.422], [6.022, 0.0, 0.0], [6.022, 4.015, 0.0], [2.007, 0.0, 0.0], [2.007, 4.015, 0.0], [6.022, 6.022, 1.411], [6.022, 2.007, 1.411], [2.007, 6.022, 1.411], [2.007, 2.007, 1.411], [0.0, 6.022, 2.822], [0.0, 2.007, 2.822], [4.015, 6.022, 2.822], [4.015, 2.007, 2.822], [0.0, 0.0, 4.245], [0.0, 4.015, 4.245], [4.015, 0.0, 4.245], [4.015, 4.015, 4.245], [6.022, -0.037, 5.673], [6.022, 3.977, 5.673], [2.007, 0.029, 5.673], [2.007, 4.044, 5.673], [1.992, 2.043, 7.082], [1.992, 6.057, 7.082], [6.007, 5.978, 7.083], [6.007, 1.963, 7.083], [8.012, 6.091, 8.502], [3.997, 1.92, 8.5], [3.997, 5.935, 8.5], [8.012, 2.077, 8.502], [4.08, 7.917, 9.938], [0.062, 0.092, 9.94], [0.062, 4.106, 9.94], [4.08, 3.902, 9.938], [1.998, 3.486, 11.343], [1.998, 7.501, 11.343], [6.011, 4.532, 11.341], [6.011, 0.518, 11.341], [2.691, 1.204, 12.904], [2.691, 5.219, 12.904], [6.707, 2.81, 12.91], [6.707, 6.825, 12.91], [5.157, 5.035, 13.736], [5.157, 1.02, 13.736], [1.142, 2.99, 13.74], [1.142, 7.005, 13.74], [3.842, 3.014, 14.652], [3.842, 7.029, 14.652], [7.855, 0.994, 14.653], [7.855, 5.009, 14.653], [2.414, 5.004, 15.456], [2.414, 0.99, 15.456], [6.426, 3.017, 15.46], [6.426, 7.031, 15.46], [4.896, 5.019, 16.39], [0.881, 3.002, 16.39], [4.896, 1.004, 16.39], [0.881, 7.016, 16.39], [7.38, 5.007, 17.278], [3.366, 7.026, 17.277], [7.38, 0.992, 17.278], [3.366, 3.011, 17.277], [5.889, 3.005, 18.132], [1.874, 5.015, 18.13], [5.889, 7.02, 18.132], [1.875, 1.0, 18.13], [0.382, 7.015, 19.011], [4.396, 1.001, 19.011], [0.382, 3.001, 19.011], [4.396, 5.015, 19.011], [6.915, 5.013, 19.894], [2.9, 7.019, 19.893], [6.915, 0.999, 19.894], [2.9, 3.004, 19.893], [1.407, 0.99, 20.772], [5.421, 3.01, 20.772], [1.407, 5.005, 20.772], [5.421, 7.024, 20.772], [7.942, 7.021, 21.644], [3.928, 0.995, 21.643], [7.942, 3.007, 21.644], [3.928, 5.01, 21.643], [2.436, 2.99, 22.516], [6.45, 5.023, 22.516], [2.436, 7.005, 22.516], [6.45, 1.008, 22.517]]}, "structure_relaxed_in_r2scan": {"lattice_angstrom": [[8.029, 0.0, 0.0], [0.0, 8.029, 0.0], [-2.832, -0.002, 36.913]], "species": ["Zn", "Zn", "Zn", "Zn", "Pt", "Pt", "Pt", "Pt", "Zn", "Zn", "Zn", "Zn", "Pt", "Pt", "Pt", "Pt", "Al", "Al", "Al", "Al", "As", "As", "As", "As", "Ga", "Ga", "Ga", "Ga", "As", "As", "As", "As", "Al", "Al", "Al", "Al", "As", "As", "As", "As", "Ga", "Ga", "Ga", "Ga", "As", "As", "As", "As", "Al", "Al", "Al", "Al", "As", "As", "As", "As", "Ga", "Ga", "Ga", "Ga", "As", "As", "As", "As", "Al", "Al", "Al", "Al", "As", "As", "As", "As", "Ga", "Ga", "Ga", "Ga", "As", "As", "As", "As", "Al", "Al", "Al", "Al", "Pt", "Pt", "Pt", "Pt", "Zn", "Zn", "Zn", "Zn", "Pt", "Pt", "Pt", "Pt", "Zn", "Zn", "Zn", "Zn", "Pt", "Pt", "Pt", "Pt", "Zn", "Zn", "Zn", "Zn", "Pt", "Pt", "Pt", "Pt", "Zn", "Zn", "Zn", "Zn", "Pt", "Pt", "Pt", "Pt", "Zn", "Zn", "Zn", "Zn", "Pt", "Pt", "Pt", "Pt"], "cartesian_positions_angstrom": [[7.708, 3.002, -13.53], [7.708, 7.016, -13.529], [3.693, 5.02, -13.53], [3.693, 1.006, -13.53], [2.167, 3.027, -12.617], [6.182, 4.995, -12.619], [6.182, 0.98, -12.618], [2.167, 7.041, -12.616], [0.709, 5.033, -11.778], [0.709, 1.017, -11.779], [4.723, 2.989, -11.781], [4.723, 7.004, -11.781], [7.23, 3.072, -10.852], [7.23, 7.086, -10.852], [3.218, 4.95, -10.852], [3.217, 0.935, -10.852], [2.033, 2.946, -10.062], [6.043, 5.076, -10.065], [6.044, 1.061, -10.064], [2.035, 6.96, -10.061], [4.165, 1.64, -8.587], [0.15, 6.389, -8.589], [0.15, 2.374, -8.588], [4.164, 5.654, -8.587], [3.997, 7.781, -7.118], [8.011, 4.263, -7.12], [3.997, 3.766, -7.118], [8.012, 0.248, -7.12], [6.012, -0.001, -5.686], [6.011, 4.014, -5.686], [1.996, 0.001, -5.686], [1.996, 4.015, -5.686], [6.022, 6.022, -4.256], [6.022, 2.007, -4.256], [2.007, 6.022, -4.256], [2.007, 2.007, -4.256], [0.0, 6.022, -2.844], [0.0, 2.007, -2.844], [4.015, 6.022, -2.844], [4.015, 2.007, -2.844], [0.0, 0.0, -1.422], [0.0, 4.015, -1.422], [4.015, 0.0, -1.422], [4.015, 4.015, -1.422], [6.022, 0.0, 0.0], [6.022, 4.015, 0.0], [2.007, 0.0, 0.0], [2.007, 4.015, 0.0], [6.022, 6.022, 1.411], [6.022, 2.007, 1.411], [2.007, 6.022, 1.411], [2.007, 2.007, 1.411], [0.0, 6.022, 2.822], [0.0, 2.007, 2.822], [4.015, 6.022, 2.822], [4.015, 2.007, 2.822], [0.0, 0.0, 4.245], [0.0, 4.015, 4.245], [4.015, 0.0, 4.245], [4.015, 4.015, 4.245], [6.023, -0.034, 5.667], [6.023, 3.98, 5.667], [2.008, 0.029, 5.667], [2.008, 4.044, 5.667], [2.009, 2.044, 7.088], [2.009, 6.058, 7.088], [6.023, 5.979, 7.088], [6.023, 1.965, 7.088], [8.03, 6.108, 8.507], [4.015, 1.911, 8.507], [4.015, 5.926, 8.507], [8.03, 2.094, 8.507], [4.092, 7.908, 9.955], [0.077, 0.111, 9.955], [0.077, 4.125, 9.955], [4.092, 3.893, 9.955], [2.022, 3.51, 11.346], [2.022, 7.524, 11.346], [6.037, 4.51, 11.346], [6.037, 0.495, 11.346], [2.707, 1.208, 12.924], [2.707, 5.223, 12.924], [6.722, 2.799, 12.926], [6.722, 6.813, 12.926], [5.168, 5.041, 13.748], [5.168, 1.026, 13.748], [1.153, 2.98, 13.749], [1.153, 6.995, 13.749], [3.845, 3.015, 14.652], [3.845, 7.029, 14.652], [7.86, 0.991, 14.653], [7.86, 5.006, 14.653], [2.419, 5.004, 15.467], [2.419, 0.989, 15.467], [6.433, 3.016, 15.468], [6.433, 7.031, 15.468], [4.898, 5.016, 16.392], [0.883, 3.003, 16.392], [4.898, 1.002, 16.392], [0.883, 7.018, 16.392], [7.379, 5.005, 17.29], [3.365, 7.028, 17.289], [7.379, 0.99, 17.29], [3.365, 3.014, 17.289], [5.882, 3.003, 18.133], [1.868, 5.016, 18.132], [5.882, 7.018, 18.133], [1.868, 1.001, 18.132], [0.376, 7.011, 19.017], [4.391, 1.007, 19.016], [0.376, 2.996, 19.017], [4.391, 5.022, 19.016], [6.903, 5.011, 19.9], [2.888, 7.022, 19.899], [6.903, 0.996, 19.9], [2.888, 3.007, 19.899], [1.396, 0.99, 20.763], [5.411, 3.013, 20.763], [1.397, 5.005, 20.763], [5.411, 7.027, 20.763], [7.91, 7.029, 21.64], [3.896, 0.988, 21.639], [7.91, 3.015, 21.639], [3.896, 5.003, 21.639], [2.383, 2.986, 22.512], [6.397, 5.032, 22.513], [2.383, 7.001, 22.512], [6.397, 1.017, 22.513]]}}, {"contact_face": "(001)", "contact_strains_percent": [-0.6, -0.6], "area_angstrom2": 80.6, "formula": "Al28As40Ga20Pt50Zn40", "electron_barrier_eV": 0.87, "hole_barrier_eV": 0.86, "interface_energy_J_per_m2": 0.74, "rough_electron_barriers_at_the_semiconductors_upper_and_lower_faces_from_the_field_in_its_middle_eV": [0.71, 1.04], "k_mesh": [4, 4, 1], "largest_force_eV_per_angstrom": 0.11, "relaxation_settled": true, "thickest_mixed_layer_angstrom": 1.3, "contact_atoms": 90, "contact_atoms_over_3.6_angstrom_from_the_semiconductors": 61, "structure_from_the_learned_potential": {"lattice_angstrom": [[4.015, 8.029, 0.0], [-8.029, 4.015, 0.0], [3.36, 2.153, 40.629]], "species": ["Zn", "Zn", "Zn", "Zn", "Zn", "Zn", "Zn", "Zn", "Zn", "Zn", "Pt", "Pt", "Pt", "Pt", "Pt", "Pt", "Pt", "Pt", "Pt", "Pt", "Al", "Al", "Al", "Al", "Al", "Al", "As", "As", "As", "As", "As", "Ga", "Ga", "Ga", "Ga", "Ga", "As", "As", "As", "As", "As", "Al", "Al", "Al", "Al", "Al", "As", "As", "As", "As", "As", "Ga", "Ga", "Ga", "Ga", "Ga", "As", "As", "As", "As", "As", "Al", "Al", "Al", "Al", "Al", "As", "As", "As", "As", "As", "Ga", "Ga", "Ga", "Ga", "Ga", "As", "As", "As", "As", "As", "Al", "Al", "Al", "Al", "Al", "As", "As", "As", "As", "As", "Ga", "Ga", "Ga", "Ga", "Ga", "As", "As", "As", "As", "As", "Al", "Pt", "Al", "Al", "Al", "Al", "Al", "Pt", "Al", "Pt", "Pt", "Pt", "Pt", "Pt", "Pt", "Pt", "Pt", "Zn", "Zn", "Zn", "Zn", "Zn", "Zn", "Zn", "Zn", "Zn", "Zn", "Pt", "Pt", "Pt", "Pt", "Pt", "Pt", "Pt", "Pt", "Pt", "Pt", "Zn", "Zn", "Zn", "Zn", "Zn", "Zn", "Zn", "Zn", "Zn", "Zn", "Pt", "Pt", "Pt", "Pt", "Pt", "Pt", "Pt", "Pt", "Pt", "Pt", "Zn", "Zn", "Zn", "Zn", "Zn", "Zn", "Zn", "Zn", "Zn", "Zn", "Pt", "Pt", "Pt", "Pt", "Pt", "Pt", "Pt", "Pt", "Pt", "Pt"], "cartesian_positions_angstrom": [[0.028, 8.02, -13.719], [2.927, 7.607, -13.607], [-2.866, 8.426, -13.606], [-5.583, 8.74, -13.577], [-0.387, 5.15, -13.563], [-6.398, 3.27, -13.569], [-3.575, 2.847, -13.551], [-3.27, 5.592, -13.529], [-0.694, 2.41, -13.522], [-5.993, 6.008, -13.459], [1.241, 6.449, -12.02], [-1.182, 9.572, -11.995], [-1.612, 6.833, -11.97], [1.672, 9.188, -11.952], [-3.986, 10.02, -11.856], [-1.982, 4.001, -11.74], [-4.389, 7.241, -11.679], [-7.592, 4.766, -11.678], [0.849, 3.643, -11.665], [-4.804, 4.355, -11.658], [0.032, 7.998, -10.432], [2.263, 5.204, -10.196], [-2.231, 10.838, -10.191], [-6.005, 6.012, -10.118], [-2.091, 5.655, -9.91], [-1.941, 2.371, -9.895], [0.08, 5.989, -8.627], [-0.089, 10.073, -8.622], [-4.011, 10.037, -8.583], [0.053, 2.038, -8.51], [-4.061, 5.99, -8.496], [-0.002, 8.028, -7.133], [-3.93, 8.037, -7.117], [3.933, 8.03, -7.12], [0.044, 4.005, -7.04], [-4.053, 4.018, -7.034], [-6.083, 3.999, -5.673], [2.071, 4.03, -5.674], [1.977, 8.035, -5.671], [-2.003, 4.015, -5.67], [-1.975, 8.025, -5.668], [-2.007, 10.037, -4.256], [-6.022, 6.022, -4.256], [2.007, 6.022, -4.256], [-2.007, 2.007, -4.256], [-2.007, 6.022, -4.256], [0.0, 10.037, -2.844], [-4.015, 6.022, -2.844], [-4.015, 10.037, -2.844], [0.0, 2.007, -2.844], [0.0, 6.022, -2.844], [-4.015, 4.015, -1.422], [-4.015, 8.029, -1.422], [0.0, 0.0, -1.422], [0.0, 4.015, -1.422], [0.0, 8.029, -1.422], [-6.022, 4.015, 0.0], [2.007, 4.015, 0.0], [2.007, 8.029, 0.0], [-2.007, 4.015, 0.0], [-2.007, 8.029, 0.0], [-2.007, 10.037, 1.411], [-6.022, 6.022, 1.411], [2.007, 6.022, 1.411], [-2.007, 2.007, 1.411], [-2.007, 6.022, 1.411], [0.0, 10.037, 2.822], [-4.015, 6.022, 2.822], [-4.015, 10.037, 2.822], [0.0, 2.007, 2.822], [0.0, 6.022, 2.822], [-4.015, 4.015, 4.245], [-4.015, 8.029, 4.245], [0.0, 0.0, 4.245], [0.0, 4.015, 4.245], [0.0, 8.029, 4.245], [-6.024, 4.012, 5.676], [2.012, 4.017, 5.676], [2.01, 8.028, 5.681], [-2.008, 4.009, 5.679], [-2.01, 8.024, 5.67], [-2.018, 10.028, 7.071], [-6.029, 6.024, 7.073], [-2.009, 6.02, 7.074], [2.024, 6.02, 7.085], [-2.011, 2.004, 7.089], [0.003, 6.078, 8.49], [0.003, 2.011, 8.499], [-4.019, 5.976, 8.506], [-0.024, 10.024, 8.507], [-4.0, 10.043, 8.522], [-0.103, 4.063, 9.843], [-3.935, 7.999, 9.873], [-4.107, 3.968, 9.937], [0.021, 0.019, 9.941], [0.044, 8.06, 9.968], [2.06, 8.06, 11.367], [1.98, 3.968, 11.384], [-2.077, 3.939, 11.413], [-6.045, 4.07, 11.412], [-1.961, 7.633, 11.443], [-3.88, 8.345, 12.792], [-1.582, 1.951, 12.826], [1.972, 6.141, 12.948], [-0.116, 3.998, 12.99], [-5.942, 5.878, 13.181], [-2.402, 5.735, 13.399], [-2.167, 10.764, 13.48], [-1.621, 8.332, 14.054], [-3.661, 1.874, 14.105], [-0.071, 6.027, 14.355], [1.889, 8.006, 14.595], [-4.17, 9.869, 14.644], [-4.231, 6.937, 14.719], [-7.442, 4.539, 14.768], [-4.558, 4.149, 14.763], [-1.844, 3.728, 14.976], [0.946, 3.278, 15.041], [0.1, 7.788, 16.445], [-2.613, 8.224, 16.469], [-2.233, 10.995, 16.542], [-5.447, 8.574, 16.58], [-0.691, 2.032, 16.613], [-3.008, 5.397, 16.602], [-5.815, 5.686, 16.615], [-3.452, 2.596, 16.694], [-0.231, 4.96, 16.687], [2.996, 7.325, 16.706], [1.74, 8.949, 18.329], [1.364, 6.155, 18.336], [0.991, 3.322, 18.313], [-7.455, 4.548, 18.372], [-1.039, 9.368, 18.265], [-1.421, 6.601, 18.289], [-1.832, 3.752, 18.353], [-3.812, 9.747, 18.291], [-4.21, 6.961, 18.273], [-4.664, 4.153, 18.382], [-0.637, 2.141, 20.081], [2.983, 7.349, 20.078], [-5.438, 8.557, 20.057], [-5.84, 5.777, 20.088], [-3.443, 2.537, 20.09], [0.162, 7.769, 20.083], [-0.228, 4.948, 20.072], [-2.242, 10.956, 20.091], [-2.638, 8.164, 20.076], [-3.029, 5.367, 20.074], [1.784, 8.961, 21.828], [1.379, 6.15, 21.809], [0.976, 3.348, 21.824], [-7.46, 4.552, 21.825], [-1.029, 9.364, 21.819], [-1.427, 6.551, 21.812], [-1.827, 3.743, 21.829], [-3.849, 9.766, 21.82], [-4.242, 6.961, 21.822], [-4.643, 4.15, 21.815], [-0.626, 2.141, 23.596], [2.976, 7.355, 23.581], [-5.454, 8.576, 23.567], [-5.854, 5.765, 23.568], [-3.433, 2.532, 23.567], [0.182, 7.744, 23.563], [-0.218, 4.954, 23.58], [-2.238, 10.97, 23.552], [-2.634, 8.161, 23.545], [-3.034, 5.357, 23.553], [1.75, 8.948, 25.333], [1.379, 6.151, 25.353], [1.013, 3.36, 25.338], [-7.44, 4.52, 25.308], [-1.048, 9.346, 25.288], [-1.438, 6.57, 25.313], [-1.842, 3.773, 25.307], [-3.83, 9.748, 25.312], [-4.218, 6.974, 25.293], [-4.641, 4.146, 25.27]]}, "structure_relaxed_in_r2scan": {"lattice_angstrom": [[4.015, 8.029, 0.0], [-8.029, 4.015, 0.0], [3.371, 2.156, 40.6]], "species": ["Zn", "Zn", "Zn", "Zn", "Zn", "Zn", "Zn", "Zn", "Zn", "Zn", "Pt", "Pt", "Pt", "Pt", "Pt", "Pt", "Pt", "Pt", "Pt", "Pt", "Al", "Al", "Al", "Al", "Al", "Al", "As", "As", "As", "As", "As", "Ga", "Ga", "Ga", "Ga", "Ga", "As", "As", "As", "As", "As", "Al", "Al", "Al", "Al", "Al", "As", "As", "As", "As", "As", "Ga", "Ga", "Ga", "Ga", "Ga", "As", "As", "As", "As", "As", "Al", "Al", "Al", "Al", "Al", "As", "As", "As", "As", "As", "Ga", "Ga", "Ga", "Ga", "Ga", "As", "As", "As", "As", "As", "Al", "Al", "Al", "Al", "Al", "As", "As", "As", "As", "As", "Ga", "Ga", "Ga", "Ga", "Ga", "As", "As", "As", "As", "As", "Al", "Pt", "Al", "Al", "Al", "Al", "Al", "Pt", "Al", "Pt", "Pt", "Pt", "Pt", "Pt", "Pt", "Pt", "Pt", "Zn", "Zn", "Zn", "Zn", "Zn", "Zn", "Zn", "Zn", "Zn", "Zn", "Pt", "Pt", "Pt", "Pt", "Pt", "Pt", "Pt", "Pt", "Pt", "Pt", "Zn", "Zn", "Zn", "Zn", "Zn", "Zn", "Zn", "Zn", "Zn", "Zn", "Pt", "Pt", "Pt", "Pt", "Pt", "Pt", "Pt", "Pt", "Pt", "Pt", "Zn", "Zn", "Zn", "Zn", "Zn", "Zn", "Zn", "Zn", "Zn", "Zn", "Pt", "Pt", "Pt", "Pt", "Pt", "Pt", "Pt", "Pt", "Pt", "Pt"], "cartesian_positions_angstrom": [[0.018, 8.013, -13.728], [2.935, 7.592, -13.597], [-2.889, 8.435, -13.599], [-5.578, 8.739, -13.559], [-0.383, 5.155, -13.563], [-6.416, 3.27, -13.555], [-3.595, 2.845, -13.554], [-3.294, 5.588, -13.532], [-0.688, 2.405, -13.525], [-5.998, 6.009, -13.428], [1.24, 6.442, -12.016], [-1.193, 9.579, -12.002], [-1.628, 6.834, -11.984], [1.667, 9.182, -11.968], [-3.989, 10.025, -11.802], [-1.989, 3.999, -11.754], [-4.387, 7.25, -11.662], [-7.62, 4.772, -11.664], [0.829, 3.652, -11.649], [-4.813, 4.355, -11.646], [0.018, 7.993, -10.503], [2.228, 5.231, -10.177], [-2.178, 10.796, -10.164], [-6.006, 6.013, -10.142], [-2.071, 5.665, -9.928], [-1.933, 2.354, -9.922], [0.08, 5.995, -8.601], [-0.064, 10.072, -8.593], [-4.004, 10.036, -8.579], [0.057, 2.029, -8.515], [-4.052, 5.993, -8.508], [0.005, 8.03, -7.119], [-3.925, 8.034, -7.127], [3.939, 8.024, -7.125], [0.046, 4.006, -7.049], [-4.044, 4.016, -7.043], [-6.078, 4.002, -5.673], [2.074, 4.028, -5.674], [1.986, 8.036, -5.661], [-1.999, 4.016, -5.665], [-1.975, 8.024, -5.66], [-2.007, 10.037, -4.256], [-6.022, 6.022, -4.256], [2.007, 6.022, -4.256], [-2.007, 2.007, -4.256], [-2.007, 6.022, -4.256], [0.0, 10.037, -2.844], [-4.015, 6.022, -2.844], [-4.015, 10.037, -2.844], [0.0, 2.007, -2.844], [0.0, 6.022, -2.844], [-4.015, 4.015, -1.422], [-4.015, 8.029, -1.422], [0.0, 0.0, -1.422], [0.0, 4.015, -1.422], [0.0, 8.029, -1.422], [-6.022, 4.015, 0.0], [2.007, 4.015, 0.0], [2.007, 8.029, 0.0], [-2.007, 4.015, 0.0], [-2.007, 8.029, 0.0], [-2.007, 10.037, 1.411], [-6.022, 6.022, 1.411], [2.007, 6.022, 1.411], [-2.007, 2.007, 1.411], [-2.007, 6.022, 1.411], [0.0, 10.037, 2.822], [-4.015, 6.022, 2.822], [-4.015, 10.037, 2.822], [0.0, 2.007, 2.822], [0.0, 6.022, 2.822], [-4.015, 4.015, 4.245], [-4.015, 8.029, 4.245], [0.0, 0.0, 4.245], [0.0, 4.015, 4.245], [0.0, 8.029, 4.245], [-6.026, 4.007, 5.672], [2.01, 4.013, 5.671], [2.011, 8.027, 5.672], [-2.01, 4.006, 5.673], [-2.012, 8.028, 5.665], [-2.019, 10.026, 7.087], [-6.035, 6.018, 7.081], [-2.005, 6.021, 7.077], [2.022, 6.018, 7.089], [-2.017, 2.0, 7.094], [0.007, 6.083, 8.484], [-0.01, 2.006, 8.501], [-4.018, 5.967, 8.497], [-0.022, 10.018, 8.514], [-4.008, 10.042, 8.531], [-0.089, 4.065, 9.844], [-3.952, 7.985, 9.877], [-4.084, 3.967, 9.95], [0.009, 0.022, 9.968], [0.039, 8.056, 9.988], [2.037, 7.993, 11.388], [1.96, 3.948, 11.403], [-2.044, 3.967, 11.397], [-6.038, 4.087, 11.4], [-1.972, 7.577, 11.42], [-3.854, 8.369, 12.795], [-1.568, 1.951, 12.779], [1.983, 6.098, 12.988], [-0.113, 3.998, 13.032], [-5.939, 5.884, 13.195], [-2.428, 5.717, 13.41], [-2.156, 10.787, 13.475], [-1.568, 8.366, 14.041], [-3.623, 1.936, 14.08], [-0.093, 6.052, 14.347], [1.847, 8.02, 14.578], [-4.131, 9.876, 14.663], [-4.223, 6.964, 14.71], [-7.466, 4.532, 14.743], [-4.553, 4.171, 14.758], [-1.838, 3.726, 14.972], [0.943, 3.262, 15.07], [0.114, 7.772, 16.474], [-2.619, 8.237, 16.452], [-2.233, 10.986, 16.519], [-5.447, 8.587, 16.562], [-0.717, 2.012, 16.602], [-2.988, 5.407, 16.585], [-5.809, 5.671, 16.602], [-3.444, 2.589, 16.695], [-0.228, 4.97, 16.68], [2.982, 7.329, 16.686], [1.75, 8.947, 18.342], [1.371, 6.155, 18.346], [0.988, 3.319, 18.281], [-7.451, 4.546, 18.35], [-1.044, 9.373, 18.258], [-1.424, 6.599, 18.289], [-1.829, 3.757, 18.349], [-3.827, 9.757, 18.281], [-4.216, 6.958, 18.256], [-4.657, 4.156, 18.358], [-0.628, 2.144, 20.076], [2.994, 7.351, 20.084], [-5.442, 8.545, 20.047], [-5.837, 5.779, 20.079], [-3.441, 2.544, 20.088], [0.163, 7.768, 20.085], [-0.226, 4.942, 20.077], [-2.241, 10.959, 20.079], [-2.645, 8.165, 20.058], [-3.039, 5.368, 20.07], [1.787, 8.962, 21.814], [1.383, 6.149, 21.806], [0.975, 3.349, 21.825], [-7.454, 4.554, 21.819], [-1.034, 9.365, 21.802], [-1.43, 6.556, 21.8], [-1.825, 3.748, 21.818], [-3.848, 9.762, 21.81], [-4.242, 6.966, 21.819], [-4.647, 4.152, 21.813], [-0.632, 2.142, 23.586], [2.978, 7.358, 23.572], [-5.451, 8.582, 23.563], [-5.852, 5.769, 23.556], [-3.427, 2.524, 23.551], [0.184, 7.744, 23.553], [-0.222, 4.958, 23.575], [-2.238, 10.968, 23.541], [-2.63, 8.16, 23.543], [-3.031, 5.349, 23.539], [1.75, 8.946, 25.322], [1.382, 6.153, 25.351], [1.012, 3.361, 25.327], [-7.43, 4.523, 25.295], [-1.05, 9.353, 25.281], [-1.445, 6.569, 25.304], [-1.846, 3.77, 25.3], [-3.824, 9.753, 25.31], [-4.215, 6.971, 25.288], [-4.64, 4.147, 25.25]]}}], "notes_on_the_results": {"notes": ["the chemical potentials given are in the middle of the range that the two crystals allow; the search could add or remove atoms at those, as if from a reservoir, and the interface energy includes what that gained; had the two crystals been their only source, with pure elements left over, the same cells would give about 2.1 J/m², or less if those elements reacted in turn"]}, "run_times": ["structure search with the learned potential PET-MAD, 5 runs (128 to 178 atoms): 703 to 1,156 s each on 16 vCPUs (AMD EPYC, Intel Xeon).", "r²SCAN relaxation in our DFT code, 3 runs (128 to 178 atoms): 130 to 211 s each on 16 vCPUs (AMD EPYC).", "r²SCAN single point in our DFT code (142 atoms): 1,487 s on 16 vCPUs (Intel Xeon).", "r²SCAN single point in our DFT code (128 atoms): 226 s on 16 vCPUs (AMD EPYC).", "r²SCAN single point in our DFT code (178 atoms): 239 s on 60 vCPUs (AMD EPYC)."]}